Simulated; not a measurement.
{"title": "The residual resistivity of amorphous Rh65Ti35", "composition, at.%": {"Rh": 65.0, "Ti": 35.0}, "series": ["The residual resistivity of amorphous Rh–Ti"], "method": "The Kubo–Greenwood formula, summed by our own script on the levels and velocities of plane-wave PAW DFT in VASP 6.6.1, in r²SCAN, PBEsol and LDA, all on structures that PBEsol relaxed at 400 eV on 2×2×2 k-points. Each method has one self-consistent run on each cell, on 8 other inequivalent k-points, at 400 eV, with a Gaussian smearing of 0.1 eV and the PBE PAW datasets Ti_pv and Rh. The runs have no spin, and no moments were tried. A periodic cell conducts perfectly by itself, so each one's conductivity, as a mean over directions, was summed with an added scattering rate η of 0.1 to 0.5 eV (a Lorentzian's half width), and fitted to 1/(ρ + aη) + cη. The result is the cells' mean ρ, and the extrapolation is our own. The atoms are at rest, so it leaves out phonons, as well as grain boundaries, surfaces, spin–orbit coupling and localisation beyond the cell.", "structures found by": "Three glasses of 140 atoms in a cube were quenched on the learned potential PET-MAD-XS, which has no spin, with every mass set to 40 u. Each random packing was held at 3200 K for 4 ps, cooled to 960 K at a fixed volume, in 20 ps, and then further at zero pressure. The learned potential PET-MAD relaxed its atoms, and PBEsol then relaxed those and its volume. That is a far faster quench than any real one, and a deposited film may be less dense, differently ordered, partly crystalline or of several phases.", "our tests": "We haven't tested the size of the glass's cell, or the speed of its quench.", "lab check": "This method missed its lab check on glasses. r²SCAN (or PBEsol, for one with moments) was off by a factor of 1.5 on average, where our limit for passing is 1.35, against the measured resistivities of 14 amorphous alloys of transition metals with Si, Al or N. It was too low for 12 of them, and sevenfold too low for the richest in Si. It also put two of Ti with Si in the wrong order, among three pairs that differ only in composition. All were of two elements, only one had N, and none had Cu, Ru, Rh, Ir, B, C, O or two transition metals.", "doubts": ["Some of these results are doubtful; see the notes after them."], "results": {"r²SCAN": {"the residual resistivity, in µΩ·cm": 167, "the same from each cell alone, µΩ·cm": [165, 166, 169], "the same from η of 0.2 to 0.6 eV, µΩ·cm": 165, "states at the Fermi level, per eV and atom": 0.63}, "PBEsol": {"the residual resistivity, in µΩ·cm": 164, "the same from each cell alone, µΩ·cm": [163, 163, 165], "the same from η of 0.2 to 0.6 eV, µΩ·cm": 162, "states at the Fermi level, per eV and atom": 0.68}, "LDA": {"the residual resistivity, in µΩ·cm": 163, "the same from each cell alone, µΩ·cm": [162, 162, 164], "the same from η of 0.2 to 0.6 eV, µΩ·cm": 161, "states at the Fermi level, per eV and atom": 0.69}}, "the methods' range, as % of their mean": 2, "each element's rough share of the states at the Fermi level within the atoms' spheres, in r²SCAN, %": {"Rh": 72, "Ti": 28}, "the relaxed cells, in PBEsol": {"density, g/cm³": 9.61, "shortest and typical distance from an atom of the first element to the nearest of the second, Å": {"Ti–Ti": [2.76, 2.99], "Ti–Rh": [2.31, 2.45], "Rh–Rh": [2.43, 2.63]}}, "the first cell": {"vectors, Å": [[12.646, 0.0, 0.0], [0.0, 12.646, 0.0], [0.0, 0.0, 12.646]], "atoms, Å": [["Ti", 12.33, 7.2, 8.79], ["Ti", 3.1, 0.51, 3.08], ["Ti", 6.97, 7.5, 10.22], ["Ti", 1.35, 9.66, 6.05], ["Ti", 1.57, 4.89, 10.77], ["Ti", 8.52, 2.22, 7.93], ["Ti", 12.15, 2.4, 1.11], ["Ti", 2.68, 9.72, 9.91], ["Ti", 6.58, 4.75, 10.11], ["Ti", 10.38, 1.21, 10.0], ["Ti", 6.76, 8.58, 5.59], ["Ti", 10.72, 9.82, 9.36], ["Ti", 9.25, 9.2, 2.24], ["Ti", 2.62, 3.36, 4.43], ["Ti", 10.23, 6.03, 0.45], ["Ti", 7.94, 4.36, 0.46], ["Ti", 10.07, 2.18, 3.9], ["Ti", 6.91, 10.41, 3.42], ["Ti", 4.4, 7.78, 7.42], ["Ti", 1.3, 5.66, 6.68], ["Ti", 3.16, 8.74, 0.12], ["Ti", 11.46, 1.44, 6.4], ["Ti", 8.59, 5.25, 8.02], ["Ti", 6.97, 11.06, 11.37], ["Ti", 6.68, 1.19, 4.25], ["Ti", 10.0, 7.76, 6.51], ["Ti", 0.38, 7.97, 3.52], ["Ti", 10.05, 11.44, 5.68], ["Ti", 6.12, 5.77, 5.38], ["Ti", 8.05, 4.05, 3.96], ["Ti", 4.62, 3.36, 7.06], ["Ti", 4.58, 3.75, 0.89], ["Ti", 8.4, 1.2, 12.32], ["Ti", 2.02, 0.32, 7.24], ["Ti", 1.5, 4.77, 1.7], ["Ti", 10.89, 4.94, 10.17], ["Ti", 11.3, 11.42, 1.74], ["Ti", 7.88, 11.97, 8.21], ["Ti", 4.13, 1.66, 10.74], ["Ti", 9.18, 8.81, 11.85], ["Ti", 4.99, 11.93, 6.59], ["Ti", 0.91, 11.35, 3.56], ["Ti", 4.22, 6.83, 10.31], ["Ti", 5.06, 7.04, 1.59], ["Ti", 11.13, 5.18, 4.54], ["Ti", 1.28, 11.13, 12.24], ["Ti", 5.14, 11.52, 1.21], ["Ti", 1.07, 1.1, 11.38], ["Ti", 0.65, 7.19, 0.26], ["Rh", 5.38, 3.46, 4.27], ["Rh", 4.09, 1.17, 8.21], ["Rh", 4.72, 7.22, 4.19], ["Rh", 3.18, 5.89, 0.01], ["Rh", 11.47, 10.12, 3.96], ["Rh", 0.86, 10.71, 8.29], ["Rh", 12.48, 7.48, 5.89], ["Rh", 7.19, 12.6, 1.88], ["Rh", 5.07, 9.17, 9.74], ["Rh", 0.06, 1.13, 8.58], ["Rh", 11.52, 9.69, 6.98], ["Rh", 3.11, 0.56, 0.18], ["Rh", 3.67, 5.26, 5.77], ["Rh", 7.84, 7.27, 0.61], ["Rh", 6.16, 9.97, 7.6], ["Rh", 0.78, 0.22, 1.52], ["Rh", 2.15, 2.67, 9.54], ["Rh", 1.86, 7.29, 10.66], ["Rh", 4.79, 9.3, 2.49], ["Rh", 7.52, 0.8, 10.03], ["Rh", 11.29, 7.33, 11.18], ["Rh", 4.49, 9.6, 5.33], ["Rh", 7.15, 3.78, 6.45], ["Rh", 6.43, 5.19, 2.45], ["Rh", 2.24, 2.48, 2.12], ["Rh", 2.43, 9.46, 3.66], ["Rh", 5.8, 0.41, 12.08], ["Rh", 11.13, 8.23, 1.24], ["Rh", 8.59, 3.31, 10.14], ["Rh", 7.54, 2.56, 2.12], ["Rh", 3.45, 10.4, 7.71], ["Rh", 10.55, 12.09, 8.05], ["Rh", 1.27, 5.6, 4.18], ["Rh", 2.94, 5.57, 8.53], ["Rh", 5.06, 1.57, 1.97], ["Rh", 12.46, 3.65, 6.06], ["Rh", 10.15, 3.09, 12.22], ["Rh", 2.55, 7.61, 5.46], ["Rh", 6.47, 1.19, 6.82], ["Rh", 2.44, 7.32, 2.16], ["Rh", 8.73, 5.92, 11.02], ["Rh", 12.59, 3.25, 3.41], ["Rh", 9.13, 11.38, 0.56], ["Rh", 1.25, 1.3, 4.75], ["Rh", 10.99, 5.57, 7.3], ["Rh", 1.79, 8.07, 8.01], ["Rh", 7.37, 7.45, 7.58], ["Rh", 7.91, 9.59, 9.67], ["Rh", 2.87, 11.0, 1.67], ["Rh", 9.82, 1.17, 1.7], ["Rh", 5.06, 11.91, 3.88], ["Rh", 5.92, 5.79, 12.18], ["Rh", 9.18, 11.75, 3.31], ["Rh", 2.34, 3.14, 12.29], ["Rh", 12.63, 11.93, 6.07], ["Rh", 10.85, 3.11, 8.35], ["Rh", 11.96, 5.86, 2.29], ["Rh", 9.66, 7.54, 9.01], ["Rh", 7.14, 9.8, 1.07], ["Rh", 3.99, 10.92, 11.68], ["Rh", 5.5, 8.55, 12.2], ["Rh", 5.59, 5.57, 8.07], ["Rh", 3.73, 5.08, 2.86], ["Rh", 11.32, 10.23, 12.19], ["Rh", 10.14, 3.81, 2.1], ["Rh", 11.23, 0.39, 12.3], ["Rh", 3.98, 1.4, 5.42], ["Rh", 2.16, 2.93, 6.94], ["Rh", 7.14, 7.75, 3.22], ["Rh", 12.31, 2.87, 10.66], ["Rh", 8.64, 6.09, 5.34], ["Rh", 9.74, 3.56, 5.98], ["Rh", 0.34, 9.28, 10.51], ["Rh", 9.0, 6.07, 2.62], ["Rh", 9.52, 11.6, 10.67], ["Rh", 2.74, 11.66, 5.21], ["Rh", 11.63, 0.4, 3.77], ["Rh", 8.89, 9.35, 4.71], ["Rh", 0.72, 9.54, 1.42], ["Rh", 4.17, 4.24, 10.63], ["Rh", 8.86, 9.82, 7.34], ["Rh", 10.6, 7.58, 3.89], ["Rh", 12.36, 4.75, 12.51], ["Rh", 6.37, 2.93, 11.93], ["Rh", 6.09, 2.71, 9.05], ["Rh", 0.36, 4.58, 8.64], ["Rh", 5.29, 11.87, 9.52], ["Rh", 12.32, 11.85, 10.27], ["Rh", 2.46, 12.33, 9.87], ["Rh", 8.9, 0.98, 5.71], ["Rh", 7.36, 11.45, 5.65]]}, "notes_on_the_results": {"doubts": ["A glass has some crystalline order, by its bonds' orientations or its Bragg peaks."]}, "run_times": ["melting and quenching, on the learned potential PET-MAD-XS, 3 runs (140 atoms): 906 to 1,732 s each on 4 vCPUs (AMD EPYC).", "relaxations with the learned potential PET-MAD, and not DFT, 3 runs (140 atoms): 16 to 20 s each on 4 vCPUs (Intel Xeon).", "PBEsol relaxation, in VASP, 7 runs (140 atoms): 500 to 3,533 s each on 32 vCPUs (AMD EPYC).", "r²SCAN single point with optical matrix elements, in VASP, 3 runs (140 atoms): 2,148 to 2,982 s each on 32 vCPUs (AMD EPYC).", "PBEsol single point with optical matrix elements, in VASP, 3 runs (140 atoms): 1,135 to 2,120 s each on 32 vCPUs (AMD EPYC, Intel Xeon).", "LDA single point with optical matrix elements, in VASP, 3 runs (140 atoms): 1,165 to 1,971 s each on 32 vCPUs (AMD EPYC, Intel Xeon)."]}